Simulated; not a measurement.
{"series": "Films of N-terminated TiN(111) between two crystals of Al-terminated CuAl2(110)", "what_changes": "the film's thickness", "about": "These values are gathered from the members' own records, and the series may have further members that aren't given here. A pair of members is compared in the methods that have both. The methods disagree on it if two put it in opposite orders, each by more than any stated margin, and it's otherwise too close to tell if one is within that margin. Signs are counted likewise. A percentage is null where the mean size is within the margin. Agreement between methods doesn't show that they're right.", "quantities": [{"quantity": "the specific resistance at 300 K, in fΩ m²", "methods_and_checks": ["Landauer transmission at zero bias between perfect leads, by plane-wave DFT, with every method on one structure. The value is 1/G − (1/G₁ + 1/G₂)/2, where G₁ and G₂ are the ballistic conductances of the two leads alone. This method missed its lab check. On sharp joins of 27 pairs of elemental metals, the main method differed from the resistances measured in cold, mostly sputtered multilayers by a factor of 1.8 on average, with 16 too high, and several off by over threefold. A magnet counted by a quarter of the sum of its two spins' resistances. Without the 4 pairs that mix most in those samples the mean factor was 1.6. Where two pairs' measurements differ by over 75%, it ordered them rightly 83% of the time. Through a layer of h-BN it was many orders of magnitude under the one measurement, whose transferred sheet may not have been in clean contact. We found no usable measurement for a conducting liner, a residue or a compound's join."], "members": [{"member": "3 atomic planes of N-terminated TiN(111)", "note": "7:19:7 cells of CuAl2:TiN:CuAl2, with their closest rows of metal atoms 10° apart and strains of up to 1.8%. The given form has 15 atoms added to the lower CuAl2's perfect face and 18 atoms added to the upper CuAl2's perfect face. That takes diffusion, so a real interface needn't reach it. In r²SCAN, PBEsol and LDA: a crystal's potential in the slab strays from its bulk's by over 0.15 eV somewhere, so the slab may be too short. In PBEsol and LDA: some or all of the moments that the run started with faded. The largest moment between the leads is 0.5 μB in r²SCAN, 0.0 μB in PBEsol and 0.0 μB in LDA. Other forms, in r²SCAN: 6.32 (0.01 J/m² higher).", "r²SCAN": 6.94, "PBEsol": 4.6, "LDA": 4.51}, {"member": "7 atomic planes of N-terminated TiN(111)", "note": "7:19:7 cells of CuAl2:TiN:CuAl2, with their closest rows of metal atoms 10° apart and strains of up to 1.8%. The given form has 18 atoms added to each lead's perfect face. That takes diffusion, so a real interface needn't reach it. In r²SCAN, PBEsol and LAK: a crystal's potential in the slab strays from its bulk's by over 0.15 eV somewhere, so the slab may be too short. Other forms, in r²SCAN: 5.65 (0.00 J/m² higher).", "r²SCAN": 5.59, "PBEsol": 5.07, "LAK": 5.81}], "agreement": {"margin": 0.02, "all methods": {"on_each_member's_sign": {"agree": 2, "disagree": 0}, "on_each_pair's_order": {"agree": 0, "disagree": 1}}, "PBEsol against r²SCAN": {"on_each_member's_sign": {"agree": 2, "disagree": 0}, "on_each_pair's_order": {"agree": 0, "disagree": 1}, "mean_difference": -1.43, "mean_absolute_difference_as_percent_of_the_mean_size": 22.8, "mean_absolute_difference_in_changes_between_members_as_percent_of_their_mean_size": 134.8}}}, {"quantity": "the work of adhesion (the least, where several interfaces were parted), in J/m²", "methods_and_checks": ["Plane-wave DFT, at 0 K, with the other methods as single points. Works of adhesion missed our lab check, on 12 similar pairs, nearly all with Cu. Clean cells at 0 K differed from the measurements, most of which were made hot, by 99% of their size on average (10 too high)."], "members": [{"member": "3 atomic planes of N-terminated TiN(111)", "note": "7:19:7 cells of CuAl2:TiN:CuAl2, with their closest rows of metal atoms 10° apart and strains of up to 1.8%. The given form has 15 atoms added to the lower CuAl2's perfect face and 18 atoms added to the upper CuAl2's perfect face. That takes diffusion, so a real interface needn't reach it. ", "r²SCAN": 2.8, "PBEsol": 3.12, "RPBE": 1.81}, {"member": "7 atomic planes of N-terminated TiN(111)", "note": "7:19:7 cells of CuAl2:TiN:CuAl2, with their closest rows of metal atoms 10° apart and strains of up to 1.8%. The given form has 18 atoms added to each lead's perfect face. That takes diffusion, so a real interface needn't reach it. ", "r²SCAN": 3.86, "PBEsol": 4.35, "RPBE": 2.84}], "agreement": {"margin": 0.05, "all methods": {"on_each_member's_sign": {"agree": 2, "disagree": 0}, "on_each_pair's_order": {"agree": 1, "disagree": 0}}, "PBEsol against r²SCAN": {"on_each_member's_sign": {"agree": 2, "disagree": 0}, "on_each_pair's_order": {"agree": 1, "disagree": 0}, "mean_difference": 0.405, "mean_absolute_difference_as_percent_of_the_mean_size": 12.2, "mean_absolute_difference_in_changes_between_members_as_percent_of_their_mean_size": 16.0}, "RPBE against r²SCAN": {"on_each_member's_sign": {"agree": 2, "disagree": 0}, "on_each_pair's_order": {"agree": 1, "disagree": 0}, "mean_difference": -1.0, "mean_absolute_difference_as_percent_of_the_mean_size": 30.2, "mean_absolute_difference_in_changes_between_members_as_percent_of_their_mean_size": 2.8}}}]}